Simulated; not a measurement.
{"formula": "K4CuAgSb2", "space_group": "C2/m", "property": "relaxed structure and formation energy", "method": {"name": "r²SCAN+rVV10", "program": "dft"}, "notes": ["A learned potential took the relaxation's first steps, and DFT finished it. No distortion of lower symmetry was looked for, except any that an order of spins or orbitals brings, so the crystal may be unstable against one.", "The values with spin–orbit coupling rest on a further run, with no atom moved. All the others leave it out.", "The hull is built from a list of measured and predicted phases of these elements, in the same method. Most of those were relaxed by a learned potential and then loosely by DFT, which in a few left the potential's cell as it was.", "In our tests the cohesive energies of 22 transition metals missed by 0.4 eV per atom on average, and a compound carries its elements' errors in proportion.", "The formation energy is relative to bcc K, fcc Cu, fcc Ag and rhombohedral Sb.", "Our list of phases has no other structure of this formula, so none was compared.", "The gap in r²SCAN+rVV10 is typically 20 to 30% too narrow, by our tests."], "structure": {"cell": {"a": 8.104, "b": 10.415, "c": 6.156, "beta": 91.94}, "sites": [["K", "8j", 0.1491, 0.3294, 0.251], ["Cu", "2a", 0, 0, 0], ["Ag", "2c", 0, 0, 0.5], ["Sb", "4i", 0.2573, 0, 0.2369]], "relaxed_in": "r²SCAN+rVV10", "before_relaxation": {"source": "a calculated one from the Open Quantum Materials Database", "space_group": "C2/m", "cell": {"a": 7.865, "b": 10.582, "c": 6.456, "beta": 92.29}, "sites": [["K", "8j", 0.1632, 0.3294, 0.2496], ["Cu", "2a", 0, 0, 0], ["Ag", "2c", 0, 0, 0.5], ["Sb", "4i", 0.2622, 0, 0.2441]]}}, "values": {"formation_energy_eV_per_atom": -0.434, "energy_above_hull_meV_per_atom": 16, "cohesive_energy_eV_per_atom": 2.51, "band_gap_eV": 1.34, "gap_is_direct": false, "least_direct_gap_eV": 1.53, "density_g_per_cm3": 3.65, "volume_Å3_per_atom": 32.45, "magnetic_order": "none", "formation_energy_with_spin_orbit_eV_per_atom": -0.434, "band_gap_with_spin_orbit_eV": 1.32, "least_direct_gap_with_spin_orbit_eV": 1.5, "dimensions_of_bonding": 3, "is_polar": false, "nearest_neighbours_Å": {"Cu–Sb": 2.5, "Ag–Sb": 2.68, "K–Sb": 3.54}, "neighbours": {"K": "4 Sb at 3.54 to 3.67 Å, 7 K at 3.55 to 4.38 Å, 2 Ag at 3.65 and 3.96 Å and 2 Cu at 3.73 and 3.94 Å", "Cu": "2 Sb at 2.50 Å (180° apart), 2 Ag at 3.08 Å and 8 K (4 at 3.73 and 4 at 3.94 Å)", "Ag": "2 Sb at 2.68 Å (180° apart), 2 Cu at 3.08 Å and 8 K (4 at 3.65 and 4 at 3.96 Å)", "Sb": "1 Cu at 2.50 Å, 1 Ag at 2.68 Å (Cu–Sb–Ag 73°) and 8 K at 3.54 to 3.67 Å"}, "lowest_mixture_of_other_formulas": [{"formula": "K2AgSb", "space_group": "Cmcm", "share_of_atoms": 0.5, "formation_energy_eV_per_atom": -0.481, "structure_is_from": "the Materials Project"}, {"formula": "K2Sb", "space_group": "Pnma", "share_of_atoms": 0.375, "formation_energy_eV_per_atom": -0.56, "structure_is_by_analogy": true}, {"formula": "Cu", "share_of_atoms": 0.125}], "energy_above_that_mixture_meV_per_atom": 16}, "notes_on_the_results": {"notes": ["No moments survive from a start with parallel spins.", "The band gap is indirect, from the zone-boundary point k = (0, 1, 0) to Γ. The least direct gap lies at Γ. Here k is in the reciprocal axes of the conventional cell."], "on_the_method": {"known_error": "On compounds with a large volume per atom in our tests, it missed measured formation enthalpies by 0.06 eV per atom and volumes by 1.7% on average. Its competing phases and elements may have used any of our builds. Put on one zero, their energies agreed within 0.13 meV per atom in nine of ten, but about one magnetic run in fifty ended in another state."}}, "run_times": {"relaxation_and_ground_state": ["The learned potential PET-MAD, first guess at the structure, which DFT may not use (8 atoms): 12 s on 4 vCPUs (AMD EPYC).", "r²SCAN+rVV10 single point, 3 runs (8 atoms): from 7 s (24 k-points) to 20 s (144 k-points) on 4 vCPUs (AMD EPYC), summing to 43 s.", "r²SCAN+rVV10 relaxation (8 atoms, 36 k-points, 5 steps): 18 s on 4 vCPUs (AMD EPYC).", "r²SCAN+rVV10 single point with band energies (8 atoms, 36 k-points, bands at 91 k-points): 9 s on 16 vCPUs (AMD EPYC).", "r²SCAN+rVV10 single point with band energies (8 atoms, 36 k-points, bands at 19 k-points): 10 s on 4 vCPUs (AMD EPYC).", "r²SCAN+rVV10+SOC single point with band energies (8 atoms, 24 k-points, bands at 12 k-points): 8 s on 16 vCPUs (AMD EPYC).", "Together these used 10 vCPU-minutes."]}}